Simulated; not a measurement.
{"formula": "K2U3O8(TeO3)2", "space_group": "P-1", "property": "band gap", "method": {"name": "HSE06, without phonons or spin–orbit coupling, but for the values that name the coupling", "program": "dft"}, "notes": ["The change that spin–orbit coupling makes to the gap is from HSE06 made self-consistent with it.", "Coordinates of k are in the reciprocal axes of the conventional cell."], "values": {"band_gap_eV": 3.87, "gap_type": "indirect", "valence_top_at": "Γ", "conduction_bottom_at": "zone-boundary point k = (0, 0.5, −0.5)", "least_direct_gap_eV": 3.96, "least_direct_gap_at": "Γ", "band_gap_with_spin_orbit_eV": 3.53, "least_direct_gap_with_spin_orbit_eV": 3.63}, "structure": {"cell": {"a": 6.918, "b": 7.005, "c": 7.995, "alpha": 101.92, "beta": 104.01, "gamma": 99.18}, "sites": [["K", "2i", 0.3973, 0.704, 0.8398], ["U", "1a", 0, 0, 0], ["U", "2i", 0.1673, 0.6015, 0.2377], ["Te", "2i", 0.3168, 0.1616, 0.4863], ["O", "2i", 0.0095, 0.681, 0.9758], ["O", "2i", 0.0513, 0.3971, 0.675], ["O", "2i", 0.1908, 0.9606, 0.2715], ["O", "2i", 0.2344, 0.0354, 0.933], ["O", "2i", 0.2637, 0.3575, 0.3646], ["O", "2i", 0.397, 0.6105, 0.1611], ["O", "2i", 0.4093, 0.8082, 0.5184]], "relaxed_in": "r²SCAN", "starting_structure": "a measured one from the Crystallography Open Database"}, "ground_state": {"method": "r²SCAN", "program": "dft", "energy_above_hull_meV_per_atom": 0, "band_gap_eV": 2.24, "band_gap_with_spin_orbit_eV": 1.89, "magnetic_order": "none"}, "notes_on_the_results": {"notes": ["A uranyl group also absorbs light from about 2.5 eV (Skrodzki et al., 2018, Sci. Rep. 8, 11629), by an excitation within the group, which a band gap leaves out."]}, "run_times": {"this_property": ["HSE06 single point with band energies, 2 runs (21 atoms): 1.7 min (18 k-points, bands at 2 k-points) and 6.2 min (36 k-points, bands at 6 k-points) on 16 vCPUs (AMD EPYC).", "HSE06+SOC single point with band energies (21 atoms, 18 k-points, bands at 2 k-points): 13 min on 32 vCPUs (AMD EPYC).", "Together these used 9.3 vCPU-hours."]}}